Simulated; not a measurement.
{"formula": "RaCa2(CO3)2F2", "space_group": "Cmcm", "property": "relaxed structure and formation energy", "method": {"name": "r²SCAN", "program": "dft", "known_error": "On oxides and halides in our tests, it missed measured formation enthalpies by 0.07 eV per atom and volumes by 1% on average."}, "notes": ["A learned potential took the relaxation's first steps, and DFT finished it. No distortion of lower symmetry was looked for, except any that an order of spins or orbitals brings, so the crystal may be unstable against one.", "The values with spin–orbit coupling rest on a further run, with no atom moved. All the others leave it out.", "The hull is built from a list of measured and predicted phases of these elements, in the same method. Most of those were relaxed by a learned potential and then loosely by DFT, which in a few left the potential's cell as it was.", "A label such as O1 counts that element's sites, in the structure's order.", "The formation energy is relative to bcc Ra, fcc Ca, graphite, O₂ molecules and F₂ molecules.", "Our list of phases has no other structure of this formula, so none was compared.", "Nearly all the compounds of Ra from which the hull is built are copies of like elements' compounds, so a missing competing phase is likelier than usual.", "Radium has no stable isotope, so this crystal is radioactive.", "The gap in r²SCAN is typically 20 to 30% too narrow, by our tests."], "values": {"formation_energy_eV_per_atom": -2.844, "energy_above_hull_meV_per_atom": 0, "cohesive_energy_eV_per_atom": 5.9, "band_gap_eV": 5.48, "gap_is_direct": false, "least_direct_gap_eV": 5.54, "density_g_per_cm3": 4.35, "volume_Å3_per_atom": 13.62, "magnetic_order": "none", "formation_energy_with_spin_orbit_eV_per_atom": -2.843, "band_gap_with_spin_orbit_eV": 5.48, "least_direct_gap_with_spin_orbit_eV": 5.54, "dimensions_of_bonding": 3, "is_polar": false, "nearest_neighbours_Å": {"C–O": 1.28, "Ca–F": 2.3, "Ra–F": 2.8}, "neighbours": {"Ra": "4 F (2 at 2.80 and 2 at 2.91 Å) and 6 O (2 at 2.87 and 4 at 2.97 Å)", "Ca": "2 F at 2.30 Å and 6 O (2 at 2.45, 2 at 2.46 and 2 at 2.49 Å)", "C": "3 O (2 at 1.28 and 1 at 1.30 Å)", "O1": "1 C at 1.30 Å, 2 Ca at 2.49 Å and 1 Ra at 2.87 Å", "O2": "1 C at 1.28 Å, 2 Ca at 2.45 and 2.46 Å and 1 Ra at 2.97 Å", "F": "2 Ca at 2.30 Å (107° apart) and 2 Ra at 2.80 and 2.91 Å"}, "shortest_distances_of_other_pairs_Å": {"Ca–Ca": 3.71}, "lowest_mixture_of_other_formulas": [{"formula": "RaCa(CO3)2", "space_group": "P2_1/m", "share_of_atoms": 0.769, "formation_energy_eV_per_atom": -2.417, "structure_is_by_analogy": true}, {"formula": "CaF2", "space_group": "Fm-3m", "share_of_atoms": 0.231, "formation_energy_eV_per_atom": -4.245, "structure_is_from": "the Materials Project"}], "energy_above_that_mixture_meV_per_atom": -5}, "structure": {"cell": {"a": 12.633, "b": 5.903, "c": 9.495}, "sites": [["Ra", "4c", 0, 0.005, 0.25], ["Ca", "8e", 0.3533, 0, 0], ["C", "8g", 0.245, 0.6554, 0.25], ["O", "8g", 0.1433, 0.6268, 0.25], ["O", "16h", 0.2051, 0.1643, 0.1324], ["F", "8f", 0, 0.2691, 0.4952]], "relaxed_in": "r²SCAN", "before_relaxation": {"source": "a guess, made by putting other elements into another crystal's structure, with its cell estimated from like compounds, by learned potentials and a fit to DFT's volumes", "space_group": "Cmcm", "cell": {"a": 12.56, "b": 5.882, "c": 9.481}, "sites": [["Ra", "4c", 0, 0.0087, 0.25], ["Ca", "8e", 0.3521, 0, 0], ["C", "8g", 0.2461, 0.6556, 0.25], ["O", "8g", 0.1438, 0.6265, 0.25], ["O", "16h", 0.2036, 0.1646, 0.1321], ["F", "8f", 0, 0.2644, 0.5005]]}}, "notes_on_the_results": {"notes": ["Through its 6 O and 4 F, Ra shares edges with 2 Ra, 8 Ca and 2 C, and corners with 4 Ca and 2 C. Through its 6 O and 2 F, Ca shares edges with 4 Ra, 3 Ca and 2 C, and corners with 2 Ra, 2 Ca and 2 C. Through its 3 O, C shares edges with 1 Ra and 2 Ca, and corners with 1 Ra and 2 Ca.", "The relaxed crystal is itself among the listed phases, one built by analogy with a form of BaCa₂C₂O₆F₂.", "No moments survive from a start with parallel spins.", "The band gap is indirect, from the zone-boundary point k = (1, 0, 0) to Γ. The least direct gap lies at Γ. Here k is in the reciprocal axes of the conventional cell."]}, "run_times": {"relaxation_and_ground_state": ["The learned potential PET-MAD, first guess at the structure, which DFT may not use (26 atoms): 15 s on 4 vCPUs (Intel Xeon).", "r²SCAN single point, 2 runs (26 atoms): 21 s (24 k-points) and 36 s (32 k-points, spin-polarised) on 4 vCPUs.", "r²SCAN single point (26 atoms, 120 k-points): 11 s on 16 vCPUs (Intel Xeon).", "r²SCAN relaxation (26 atoms, 32 k-points, 11 steps): 52 s on 16 vCPUs (Intel Xeon).", "r²SCAN single point with band energies (26 atoms, 32 k-points, bands at 56 k-points): 16 s on 16 vCPUs (Intel Xeon).", "r²SCAN single point with band energies (26 atoms, 32 k-points, bands at 8 k-points): 27 s on 4 vCPUs (Intel Xeon).", "r²SCAN+SOC single point with band energies (26 atoms, 24 k-points, bands at 11 k-points): 88 s on 16 vCPUs (Intel Xeon).", "Together these used 51 vCPU-minutes."]}}